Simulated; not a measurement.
{"formula": "Rb2WSCl5", "space_group": "I4mm", "property": "magnetic ordering temperature, exchange couplings and magnons", "method": {"name": "r²SCAN+U+rVV10 (U = 3 eV on W) fit to collinear orders' energies, with a classical Monte Carlo", "program": "The DFT code and UppASD 6.0.2", "known_error": "On oxides and fluorides with a U it was mostly too low, and came within a quarter of the measured ordering temperature for 7 of 9 in our first test but only 1 of 11 in a second, where it gave 0.1 to 2 times the measured one, and it was far too high for a ferromagnetic iodide."}, "notes": ["The couplings are from the energies of collinear orders, with the relaxed crystal held. 10 runs were made, in cells of up to 36 atoms. The k-meshes have 12 to 36 points.", "The Curie–Weiss temperature is much rougher than an ordering temperature, and can have the wrong sign where couplings compete.", "A coupling's neighbours are the number of such pairs that an atom of its first site has, on average.", "With the same couplings, quantum spins S would have mean-field and Curie–Weiss temperatures (S + 1)/S times as large as these classical ones.", "With a U the couplings and magnons may still be too strong. Classical spins order too low, which can hide that in the temperature.", "The values leave out spin–orbit coupling.", "The remaining notes are on the crystal's structure and ground state.", "The magnetic orders were compared without spin–orbit coupling, which is strong on W, and can change which is lowest.", "r²SCAN+U+rVV10 can choose the wrong magnetic order, or give one to a crystal that really has none.", "A U can give moments to a compound with one d electron that really has none, as it does the metal SrVO₃, and VO₂, whose ions really pair."], "caution": "Some of these results are doubtful; see the notes after them.", "values": {"neel_temperature_K": 4.3, "mean_field_temperature_K": 11, "curie_weiss_temperature_K": -7.4, "model_keeps_the_order": true, "magnon_bandwidth_meV": 6.3, "fastest_magnon_speed_km_per_s": 4.1, "mean_spins_with_what_they_induce_μB": {"W": 1.0}, "chief_couplings": [{"pair": "W–W", "distance_Å": 6.94, "neighbours": 8, "spins": "half opposed", "J_meV": 0.1}, {"pair": "W–W", "distance_Å": 7.12, "neighbours": 4, "spins": "opposed", "J_meV": -0.68}]}, "structure": {"cell": {"a": 7.118, "c": 9.555}, "sites": [["Rb", "4b", 0, 0.5, 0], ["W", "2a", 0, 0, 0.2232], ["S", "2a", 0, 0, -0.0017], ["Cl", "2a", 0, 0, 0.4862], ["Cl", "8c", 0.2381, 0.2381, 0.2504]], "relaxed_in": "r²SCAN+U+rVV10 (U = 3 eV on W)", "starting_structure": "a calculated one from the Alexandria database"}, "ground_state": {"method": "r²SCAN+U+rVV10", "program": "dft", "energy_above_hull_meV_per_atom": 41, "magnetic_order": "antiferromagnetic"}, "notes_on_the_results": {"notes": ["They are fitted to E = −Σ J e·e over pairs of unit vectors, so a positive J favours parallel spins. There are 2 couplings, out to 7.1 Å, which take in those of longer bonds. The fit misses the energies by 0.00 meV per spin, where those energies span 3.1 meV per spin.", "All of one atom's couplings add up to: W +2.73 meV. In such a sum each counts as positive where it favours this order. In the model, parallel spins lie 2.3 meV per spin above this order, with the structure held.", "In the model this order is stable against every small turn, so no spiral, canting or other order lies lower.", "In one direction its order has next to no stiffness, since its layers or chains are hardly coupled or since couplings cancel, and a lone layer or chain of such spins never quite orders. So the Monte Carlo's figure is only an estimate: the temperature at which the order spreads across the finite sample that was simulated, or across one of its layers. Whether and where the real crystal orders would depend on its anisotropy and on quantum fluctuations, which are left out.", "The magnons are from linear spin-wave theory without anisotropy. The long waves' speed in the slowest direction couldn't be settled.", "The remaining notes are on the crystal's structure and ground state.", "The gap in r²SCAN+U+rVV10 may be too narrow, but a U on Mo or W can also open a gap in a crystal that is really a metal."]}, "run_times": {"this_property": ["r²SCAN+U+rVV10 single point, 8 runs (spin-polarised): from 11 s (18 atoms, 32 k-points) to 47 s (36 atoms, 12 k-points) on 16 vCPUs (Intel Xeon), summing to 3.1 min.", "r²SCAN+U+rVV10 single point, 2 runs (18 atoms, 36 k-points, spin-polarised): 40 to 54 s each on 4 vCPUs (Intel Xeon).", "UppASD, classical Heisenberg Monte Carlo temperature scan with the model's ground state and spin waves (2 spins and 12 couplings per cell, supercells of some thousands of spins): 60 s on 16 vCPUs (AMD EPYC).", "Together these used 72 vCPU-minutes."]}}